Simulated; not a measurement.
{"formula": "Ag2GeS3", "space_group": "Cmc2_1", "property": "the gap and the moments in a hybrid functional", "method": {"name": "a hybrid functional, starting from the crystal as relaxed in r²SCAN", "program": "dft", "settings": {"hybrid": "PBE0"}, "run_in": "PBE0", "as_run": ["The DFT code calculated the crystal as relaxed in r²SCAN, with no atom moved, in PBE0, which has 25% exact exchange at every range, with the rest of exchange and correlation from PBE."], "in_general": "Bands and any moments are made self-consistent in the hybrid from the ground state's magnetic order, with atoms held and without spin–orbit coupling. The less a crystal screens, the more exact exchange it needs. In our tests against 125 nonmagnetic solids' measured gaps, HSE06 was mostly nearer where PBE0 gave under 5 eV, which averaged 0.5 too wide. PBE0 was nearer above. Beyond 6.5 eV both fell short. The DFT code gives the levels and the moments, and our own scripts find the band edges among them."}, "notes": ["The DFT code calculated the crystal as relaxed in r²SCAN, with no atom moved, in PBE0, which has 25% exact exchange at every range, with the rest of exchange and correlation from PBE."], "structure": {"cell": {"a": 11.814, "b": 7.04, "c": 6.451}, "sites": [["Ag", "8b", 0.1549, 0.1475, 0], ["Ge", "4a", 0, 0.3407, 0.4713], ["S", "4a", 0, 0.3592, 0.8348], ["S", "8b", 0.1565, 0.1956, 0.3889]], "relaxed_in": "r²SCAN", "starting_structure": "a calculated one from the Materials Project"}, "values": {"band_gap_by_PBE0_in_eV": 2.3}, "notes_on_the_results": {"notes": ["Band gap (PBE0): 2.30 eV, indirect, from a point near k = (1, 0.22, 0) to Γ. The least direct gap is 2.45 eV, at Γ. r²SCAN's own gap is 0.94 eV, and its least direct gap is 1.13 eV. Here k is in the reciprocal axes of the conventional cell."]}, "run_times": {"this_calculation": ["PBE0 single point (12 atoms, 64 k-points): 44 s on 16 vCPUs (Intel Xeon).", "PBE0 single point with band energies (12 atoms, 64 k-points, bands at 1 k-point): 59 s on 16 vCPUs (Intel Xeon).", "Together these used 27 vCPU-minutes."]}}